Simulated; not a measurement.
{"material": "amorphous SiO₂/largely crystalline HfO₂ with an oxide layer of 50% Ga and 50% Ti", "family": "dipole layers between amorphous silica and largely crystalline hafnia", "design": {"dopant": "Ga", "codopant": "Ti", "share": 50}, "added_cations_1e14_per_cm2": {"Ga": 3.63, "Ti": 3.63}, "method": "Learned potentials made this structure. NEP89 quenched the two films, and PET-MAD relaxed them, and then, with every mass set to 25 u, melted the middle of the stack at 5000 K, held it at 3200 K for 4.5 ps, cooled it to 1400 K in 9 ps and then to 100 K, and relaxed it. r²SCAN at 500 eV (PAW, Γ point, dipole correction) then relaxed it for up to 12 steps, towards 0.12 eV/Å. Atoms tagged 0 stayed where the potentials put them, and those tagged 2 moved as one body. The undoped stacks' and crystalline oxides' values were calculated beforehand in the DFT code, with the same PAW files. A threshold shift is the vacuum step of a blank, which is the same stack with a layer of HfO₂, less this stack's.", "check_against_measurements": "This method missed its check: for six elements, differences between mean shifts were 0.32 V off, where 0.25 was allowed and predicting no change gives 0.44. That supports a large change's direction, and not its size. The other quantities are unchecked. No measured shift was compared for Ga. Measured with Ti alone, in other stacks: about +0.25 V for 1 nm of its oxide (Maeng et al., Applied Physics Letters 96, 082905, 2010).", "limits": "There is no silicon channel, gate metal or fixed charge, and the layer was put at the interface by hand. The potentials have no explicit long-range electrostatics. PET-MAD's energies favour large dipoles more than r²SCAN's do, so it probably exaggerates differences between layers. The slab's free faces can set its gap. The melt's height is fixed by an assumed volume for each oxide, which the added thickness mostly repeats.", "note": "This is one small glass. Its step scatters from glass to glass by 0.6 to 1.2 V, depending on the layer, so only the mean of many is a prediction. A state's shares are as the DFT code divides it among the atoms, and another division would give other shares.", "zero_of_the_shifts": "The blank only adds HfO₂ to HfO₂, which should shift nothing, yet its vacuum step lies 0.26 ± 0.05 V from that of the stack with no layer, for an unknown cause. So the zero of these shifts is unsure by about that much, and those from the blank were mostly more negative than the measured ones.", "threshold_shift_of_all_cells_V": {"mean": 0.102, "standard_error": 0.063, "cells": 127, "mean_from_the_stack_with_no_layer": 0.364}, "r2SCAN": {"vacuum_step_hafnia_less_silica_eV": -2.039, "slab_gap_eV": 3.473, "highest_filled_state_shares": {"O": 0.95, "Si": 0.01, "Hf": 0.02, "Ga": 0.01, "Ti": 0.01}, "lowest_empty_state_shares": {"O": 0.24, "Si": 0.0, "Hf": 0.09, "Ga": 0.0, "Ti": 0.67}, "threshold_shift_V": 0.984, "largest_force_left_eV_per_angstrom": 0.043, "dopants": {"Ga": {"effective_coordination_number": 3.69, "oxygen_bond_angstrom": 1.857, "share_of_its_oxygens_on_Si": 0.36, "share_of_its_oxygens_on_Hf": 0.43}, "Ti": {"effective_coordination_number": 4.4, "oxygen_bond_angstrom": 1.856, "share_of_its_oxygens_on_Si": 0.27, "share_of_its_oxygens_on_Hf": 0.53}}, "Si_O_Si_bridges": 43, "oxygens_on_one_Si": 10, "O_O_bonds": 0}, "structure_from_the_learned_potentials": {"cell_angstrom": [10.5, 10.5, 29.0], "elements": "O Si O O O Si Si Si Si O O Si O O Si O O Si O O O Si O O O O O Si Si Si O O O O O Si O Si O Si O O O Si Si O O O Si Si O O Si O Si O O O O O O Si O O Si O O O O O O Si Hf O O Hf O Hf O Hf O O Hf O Hf O O O O O Hf Hf Hf O O Hf O O O Hf O Hf O Hf O O O O Hf Hf Hf Hf O Hf O O O Hf O O O O O Hf O Hf O O O O Hf O O O O Hf O O O O O Hf O O O O O O O O O O O Ga Ga O Ti Ga O O Ti Ti O Ga Ti O", "tags": "0001011010000111101011011110001101000101110000011001111010000110010101112222112111222211111122212211222211112211122221122121221111122111212222111111111111111111111111", "positions_angstrom": [[9.705, 2.914, 5.39], [5.353, 4.503, 6.8], [2.316, 9.972, 5.914], [5.588, 4.003, 10.838], [0.91, 6.389, 7.73], [9.764, 7.649, 12.013], [5.964, 0.297, 11.622], [0.956, 6.766, 6.131], [1.979, 8.473, 11.061], [6.154, 0.969, 7.996], [7.594, 1.298, 5.828], [10.492, 2.656, 8.54], [0.578, 3.699, 7.444], [7.683, 8.919, 9.876], [4.522, 2.682, 10.858], [1.552, 7.452, 9.91], [1.875, 9.982, 10.43], [9.18, 1.547, 6.166], [5.292, 10.199, 10.256], [6.654, 5.392, 6.421], [2.886, 9.652, 13.787], [10.308, 1.986, 14.058], [1.204, 1.643, 8.918], [10.392, 2.186, 12.43], [8.943, 9.053, 12.128], [5.238, 1.713, 11.928], [0.796, 4.519, 11.861], [7.882, 5.614, 7.427], [3.874, 9.891, 6.451], [2.011, 6.292, 8.916], [0.81, 8.174, 12.148], [6.588, 6.336, 10.127], [5.508, 2.968, 6.283], [3.355, 5.281, 12.45], [10.183, 0.298, 5.817], [0.75, 9.684, 6.38], [4.953, 0.424, 5.748], [7.862, 7.322, 9.708], [9.308, 1.839, 7.765], [2.347, 4.524, 11.416], [9.838, 0.038, 10.058], [3.055, 3.054, 11.371], [0.666, 5.363, 5.308], [6.073, 1.426, 6.43], [3.725, 6.947, 6.613], [9.153, 5.271, 6.582], [5.13, 4.514, 8.422], [2.324, 5.001, 9.831], [2.313, 2.314, 15.77], [10.303, 4.247, 6.123], [4.221, 5.457, 6.156], [9.967, 3.272, 9.95], [0.82, 0.098, 9.36], [8.58, 4.068, 12.12], [6.283, 4.838, 9.549], [3.804, 10.355, 8.015], [2.434, 3.401, 16.967], [2.442, 7.147, 5.677], [4.506, 8.368, 6.376], [0.769, 9.697, 8.013], [0.193, 8.203, 5.914], [8.554, 9.935, 10.83], [7.531, 0.589, 11.323], [7.91, 7.113, 8.077], [4.909, 0.551, 8.965], [3.44, 8.161, 11.667], [7.689, 4.542, 8.648], [4.354, 1.996, 9.434], [3.37, 6.848, 8.21], [7.945, 5.383, 14.906], [9.198, 6.968, 10.602], [10.001, 3.523, 11.575], [0.842, 6.628, 23.254], [0.833, 2.626, 21.686], [0.841, 5.151, 21.87], [4.339, 1.374, 23.266], [9.508, 6.636, 19.716], [2.533, 10.155, 18.045], [2.591, 5.478, 23.686], [6.09, 5.285, 18.15], [0.501, 9.214, 18.062], [1.498, 0.921, 19.159], [6.089, 4.037, 22.16], [6.091, 0.226, 23.692], [0.838, 1.371, 23.265], [7.837, 10.405, 21.872], [9.378, 1.458, 19.084], [1.973, 0.776, 16.349], [2.62, 8.736, 19.801], [2.653, 3.514, 19.935], [4.444, 2.674, 19.322], [7.839, 2.677, 19.585], [7.84, 6.627, 23.256], [4.336, 7.875, 21.678], [0.839, 10.406, 21.864], [3.868, 7.236, 16.472], [2.588, 2.668, 23.64], [7.835, 2.627, 21.68], [6.344, 1.392, 19.376], [0.797, 2.683, 19.487], [6.092, 7.917, 23.634], [7.839, 1.376, 23.264], [4.34, 10.402, 21.877], [2.589, 4.036, 22.164], [9.551, 3.883, 20.086], [4.679, 8.874, 17.841], [7.781, 3.987, 18.066], [0.004, 0.427, 14.391], [6.089, 9.289, 22.162], [9.588, 9.292, 22.15], [6.038, 10.485, 17.971], [1.347, 9.649, 15.02], [0.213, 3.713, 17.887], [4.34, 6.622, 23.261], [2.583, 7.92, 23.631], [9.582, 2.672, 23.642], [7.835, 7.877, 21.671], [0.709, 7.77, 19.51], [5.614, 6.006, 16.298], [9.59, 5.482, 23.684], [4.339, 5.151, 21.871], [4.794, 7.873, 14.794], [9.59, 7.922, 23.621], [4.557, 7.795, 19.608], [4.336, 2.623, 21.681], [2.588, 9.288, 22.156], [4.137, 6.295, 18.343], [5.989, 3.613, 14.165], [6.187, 6.576, 19.798], [6.095, 9.119, 20.02], [7.804, 7.846, 19.488], [9.591, 0.228, 23.682], [6.09, 5.476, 23.684], [9.546, 9.086, 20.099], [0.163, 8.125, 15.177], [9.389, 5.223, 18.25], [2.585, 0.225, 23.685], [6.148, 1.118, 16.419], [7.839, 5.154, 21.869], [0.842, 7.876, 21.667], [6.086, 2.668, 23.635], [9.588, 4.039, 22.165], [6.006, 3.892, 20.0], [7.888, 9.506, 18.117], [4.1, 0.876, 18.462], [3.725, 2.273, 15.012], [2.523, 8.756, 16.514], [5.683, 9.767, 12.811], [1.248, 6.152, 18.462], [6.014, 6.275, 13.11], [9.528, 6.627, 13.211], [10.204, 5.669, 16.383], [8.92, 2.588, 14.615], [9.553, 10.234, 18.603], [7.922, 3.877, 13.841], [7.78, 6.536, 17.884], [9.4, 6.87, 15.017], [5.325, 2.621, 15.769], [7.856, 7.872, 15.155], [1.09, 2.753, 14.785], [4.265, 8.709, 13.214], [1.443, 5.03, 16.946], [2.538, 5.94, 15.857], [5.022, 4.789, 12.995], [6.58, 6.657, 14.812], [5.107, 3.498, 17.556]]}, "structure_after_r2SCAN": {"cell_angstrom": [10.5, 10.5, 29.0], "elements": "O Si O O O Si Si Si Si O O Si O O Si O O Si O O O Si O O O O O Si Si Si O O O O O Si O Si O Si O O O Si Si O O O Si Si O O Si O Si O O O O O O Si O O Si O O O O O O Si Hf O O Hf O Hf O Hf O O Hf O Hf O O O O O Hf Hf Hf O O Hf O O O Hf O Hf O Hf O O O O Hf Hf Hf Hf O Hf O O O Hf O O O O O Hf O Hf O O O O Hf O O O O Hf O O O O O Hf O O O O O O O O O O O Ga Ga O Ti Ga O O Ti Ti O Ga Ti O", "tags": "0001011010000111101011011110001101000101110000011001111010000110010101112222112111222211111122212211222211112211122221122121221111122111212222111111111111111111111111", "positions_angstrom": [[9.705, 2.914, 5.39], [5.353, 4.503, 6.8], [2.316, 9.972, 5.914], [5.512, 4.095, 10.84], [0.91, 6.389, 7.73], [9.745, 7.701, 11.961], [5.98, 0.389, 11.611], [0.956, 6.766, 6.131], [1.968, 8.506, 11.047], [6.154, 0.969, 7.996], [7.594, 1.298, 5.828], [10.492, 2.656, 8.54], [0.578, 3.699, 7.444], [7.654, 8.958, 9.849], [4.478, 2.729, 10.845], [1.582, 7.431, 9.939], [1.87, 10.002, 10.408], [9.18, 1.547, 6.166], [5.286, 10.234, 10.28], [6.654, 5.392, 6.421], [2.696, 10.008, 13.622], [10.091, 2.23, 14.048], [1.204, 1.643, 8.918], [10.198, 2.312, 12.416], [8.919, 9.099, 12.094], [5.245, 1.798, 11.906], [0.721, 4.583, 11.799], [7.882, 5.614, 7.427], [3.874, 9.891, 6.451], [2.011, 6.292, 8.916], [0.784, 8.222, 12.116], [6.581, 6.366, 10.106], [5.508, 2.968, 6.283], [3.252, 5.406, 12.319], [10.183, 0.298, 5.817], [0.75, 9.684, 6.38], [4.953, 0.424, 5.748], [7.846, 7.362, 9.686], [9.308, 1.839, 7.765], [2.27, 4.55, 11.356], [9.827, 0.058, 10.032], [3.012, 3.091, 11.373], [0.666, 5.363, 5.308], [6.073, 1.426, 6.43], [3.725, 6.947, 6.613], [9.153, 5.271, 6.582], [5.13, 4.514, 8.422], [2.272, 4.949, 9.756], [2.14, 2.655, 15.639], [10.303, 4.247, 6.123], [4.221, 5.457, 6.156], [9.927, 3.302, 9.913], [0.809, 0.107, 9.346], [8.475, 4.247, 12.002], [6.28, 4.867, 9.537], [3.804, 10.355, 8.015], [2.218, 3.682, 16.903], [2.442, 7.147, 5.677], [4.506, 8.368, 6.376], [0.769, 9.697, 8.013], [0.193, 8.203, 5.914], [8.533, 9.976, 10.792], [7.539, 0.657, 11.278], [7.91, 7.113, 8.077], [4.909, 0.551, 8.965], [3.429, 8.262, 11.676], [7.689, 4.542, 8.648], [4.35, 2.007, 9.434], [3.37, 6.848, 8.21], [7.759, 5.644, 14.843], [9.203, 7.025, 10.549], [9.896, 3.635, 11.515], [0.59, 7.05, 23.083], [0.581, 3.048, 21.515], [0.589, 5.573, 21.699], [4.088, 1.796, 23.096], [9.276, 7.067, 19.563], [2.307, 10.517, 17.876], [2.339, 5.899, 23.515], [5.885, 5.663, 18.012], [0.249, 9.582, 17.858], [1.21, 1.284, 18.937], [5.837, 4.459, 21.989], [5.84, 0.648, 23.522], [0.586, 1.793, 23.095], [7.586, 10.826, 21.701], [9.117, 1.854, 18.926], [1.887, 1.086, 16.158], [2.379, 9.133, 19.635], [2.4, 3.899, 19.771], [4.2, 3.061, 19.123], [7.593, 3.067, 19.422], [7.588, 7.049, 23.086], [4.084, 8.296, 21.508], [0.588, 10.828, 21.694], [3.646, 7.529, 16.334], [2.336, 3.09, 23.47], [7.583, 3.049, 21.51], [6.092, 1.803, 19.199], [0.561, 3.051, 19.331], [5.84, 8.339, 23.463], [7.587, 1.797, 23.094], [4.089, 10.824, 21.706], [2.338, 4.457, 21.994], [9.307, 4.296, 19.92], [4.469, 9.213, 17.663], [7.564, 4.377, 17.913], [-0.24, 0.691, 14.461], [5.837, 9.711, 21.991], [9.337, 9.714, 21.98], [5.789, 10.852, 17.832], [1.175, 9.92, 14.882], [-0.023, 4.086, 17.745], [4.088, 7.044, 23.09], [2.331, 8.342, 23.46], [9.33, 3.093, 23.472], [7.583, 8.299, 21.501], [0.474, 8.176, 19.346], [5.404, 6.326, 16.164], [9.339, 5.904, 23.513], [4.087, 5.573, 21.7], [4.585, 8.11, 14.653], [9.338, 8.344, 23.45], [4.322, 8.176, 19.442], [4.084, 3.045, 21.51], [2.336, 9.71, 21.986], [3.901, 6.641, 18.213], [5.868, 3.88, 14.0], [5.966, 6.993, 19.636], [5.838, 9.532, 19.854], [7.573, 8.262, 19.317], [9.339, 0.649, 23.511], [5.838, 5.897, 23.514], [9.316, 9.518, 19.929], [-0.002, 8.384, 14.962], [9.164, 5.617, 18.126], [2.333, 0.647, 23.514], [5.892, 1.454, 16.266], [7.587, 5.576, 21.698], [0.59, 8.298, 21.497], [5.835, 3.09, 23.464], [9.336, 4.461, 21.994], [5.754, 4.298, 19.831], [7.651, 9.917, 17.965], [3.854, 1.224, 18.356], [3.531, 2.72, 14.852], [2.292, 9.043, 16.4], [5.683, 9.915, 12.837], [1.033, 6.528, 18.359], [5.922, 6.505, 12.96], [9.479, 6.673, 13.151], [10.025, 6.029, 16.292], [8.716, 2.869, 14.571], [9.336, 10.642, 18.414], [7.789, 4.162, 13.728], [7.566, 6.933, 17.732], [9.226, 7.133, 14.894], [5.152, 2.984, 15.594], [7.683, 8.154, 14.932], [0.871, 3.05, 14.708], [4.116, 9.044, 13.16], [1.252, 5.356, 16.872], [2.331, 6.216, 15.731], [4.951, 5.011, 12.769], [6.405, 6.926, 14.658], [4.906, 3.861, 17.386]]}, "run_times": ["melt and quench of 2 cells with the learned potential PET-MAD, 64 runs (166 atoms): 3,446 to 5,649 s each on 4 vCPUs (AMD EPYC).", "r²SCAN relaxation, 128 runs (166 atoms): 92 to 744 s each on 16 vCPUs (AMD EPYC, Intel Xeon).", "HSE06 single point, 4 runs (166 atoms): 446 to 1,304 s each on 16 vCPUs (AMD EPYC, Intel Xeon)."]}